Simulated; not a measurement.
{"material": "ScRh on AlAs(110)", "family": "metallic compounds on III–V and II–VI semiconductors", "design": {"semiconductor": "AlAs", "face": "(110)", "contact": "ScRh"}, "name": "ScRh on AlAs(110)", "semiconductor": "AlAs", "semiconductor_face": "(110)", "contact": "ScRh", "contact_structure": "relaxed from COD 2310892", "contact_space_group": "Pm-3m", "spin": "none, so any magnetic order is left out", "terminating_element": null, "segregated_element": null, "method": "Periodic cells of alternating semiconductor and contact, each with two interfaces and its own orientation of the contact, which takes the strain. The learned potential PET-MAD chose each cell's endings and arrangement. Our DFT code then relaxed all but the semiconductor's middle in r²SCAN (PAW, 480 eV). A barrier joins r²SCAN's Fermi level to the bulk's HSE06 band edges through the electrostatic potential in that middle, with spin–orbit coupling in the valence edge. It and the interface energy are means of the cell's two interfaces. The interface energy is against the bulk semiconductor and the strained contact, whose strain energy is the learned potential's, at the chemical potentials given, which are in the middle of any range that is left free, and against the pure element for any added atoms. That with no reservoir has each cell at the potentials that favour it least, of those that the two crystals allow. A relaxation has settled once its forces are under 0.12 eV/Å and the next step promises under 0.03 eV, or once they are under 0.35 eV/Å and two steps have gained under 0.03 eV.", "check_against_measurements": {"summary": "This method failed its comparison with measurements on such contacts. Against 47 published barriers of cleanly laid contacts on III–V crystals, nearly all pure metals and two on an antimony-covered face, it was 0.30 eV off (root mean square), and 0.19 eV too low on average. The difference between two contacts on one crystal was 0.22 eV off, which is worse than the 0.17 eV of predicting none, though the difference between two semiconductors under one metal did beat that. These compounds, the ordered alloys and interface energies are unchecked. So these values are this method's, and aren't known to be a real contact's.", "properties": {}}, "notes": ["arsenic's chemical potential is against its layers as r²SCAN relaxed them, which lie much further apart than in grey arsenic", "every interface is clean and at 0 K; the search lets the outer 3 to 4 Å of each crystal mix, which for a reactive metal can take up most or all of the contact, as that may be only 11 Å thick", "the search is short and can miss the lowest arrangement, and the barriers have no image lowering or band bending", "the k-mesh is shifted to leave out the zone's centre, so states at a band's very edge aren't sampled; a negative barrier means that the Fermi level lies in the band, and its size is rough", "VASP supplied the band edges' small steps from the k-mesh to the true extrema, and the spin–orbit shift"], "caution": "Some of these results are doubtful; see the notes after them.", "electron_barrier_eV": 0.67, "hole_barrier_eV": 1.33, "hse06_band_gap_eV": 1.99, "interface_energy_J_per_m2": 0.59, "interface_energy_with_no_reservoir_J_per_m2": 1.14, "values_are": "means over the cells", "cells_without_a_result": 0, "barrier_standard_error_eV": 0.07, "barrier_standard_error_is": "from the difference between a cell's two interfaces", "chemical_potentials_against_the_elements_eV": {"Al": -0.63, "As": -0.63, "Sc": -1.09, "Rh": -1.09}, "cells": [{"contact_face": "(100)", "contact_strains_percent": [2.1, -3.8], "area_angstrom2": 91.1, "formula": "Al50As50Rh36Sc40", "electron_barrier_eV": 0.63, "hole_barrier_eV": 1.36, "interface_energy_J_per_m2": 0.5, "rough_electron_barriers_at_the_semiconductors_upper_and_lower_faces_from_the_field_in_its_middle_eV": [0.56, 0.71], "k_mesh": [4, 2, 1], "largest_force_eV_per_angstrom": 0.055, "relaxation_settled": true, "thickest_mixed_layer_angstrom": 2.4, "contact_atoms": 76, "contact_atoms_over_3.6_angstrom_from_the_semiconductors": 40, "structure_from_the_learned_potential": {"lattice_angstrom": [[4.014, 5.676, 0.0], [-12.041, 5.676, 0.0], [1.39, 1.248, 38.654]], "species": ["Sc", "Sc", "Sc", "Sc", "Sc", "Sc", "Sc", "Sc", "Sc", "Rh", "Rh", "Rh", "Rh", "Rh", "Rh", "Rh", "Rh", "Rh", "Al", "Al", "Sc", "Sc", "Sc", "Sc", "Sc", "Sc", "Sc", "As", "As", "As", "As", "As", "Al", "As", "Al", "Al", "Al", "Al", "Al", "Al", "Al", "As", "As", "As", "As", "Al", "As", "Al", "As", "Al", "As", "Al", "As", "Al", "As", "Al", "As", "Al", "As", "Al", "As", "Al", "As", "Al", "As", "Al", "As", "Al", "As", "Al", "As", "Al", "As", "Al", "As", "Al", "As", "Al", "As", "Al", "As", "Al", "As", "Al", "As", "Al", "As", "Al", "As", "Al", "As", "Al", "As", "Al", "As", "Al", "As", "Al", "As", "Al", "As", "As", "As", "As", "As", "Al", "Al", "Al", "Al", "Al", "Al", "Al", "Al", "As", "As", "As", "As", "Sc", "As", "As", "As", "As", "Sc", "Sc", "Sc", "Sc", "Sc", "Al", "Al", "Al", "Al", "Rh", "Rh", "Rh", "Rh", "Rh", "Rh", "Rh", "Rh", "Rh", "Sc", "Sc", "Sc", "Sc", "Sc", "Sc", "Sc", "Sc", "Sc", "Rh", "Rh", "Rh", "Rh", "Rh", "Rh", "Rh", "Rh", "Rh", "Sc", "Sc", "Sc", "Sc", "Sc", "Sc", "Sc", "Sc", "Sc", "Rh", "Rh", "Rh", "Rh", "Rh", "Rh", "Rh", "Rh", "Rh"], "cartesian_positions_angstrom": [[-3.822, 4.609, -15.9], [-1.155, 0.817, -15.854], [-3.362, 7.778, -15.838], [-0.26, 7.128, -15.841], [-0.715, 3.984, -15.812], [-6.492, 8.423, -15.794], [-6.931, 5.246, -15.796], [-9.63, 9.034, -15.763], [-10.04, 5.882, -15.766], [-5.086, 6.513, -14.239], [-2.521, 2.711, -14.208], [-1.999, 5.834, -14.179], [-7.86, 10.323, -14.178], [-5.559, 3.295, -14.172], [-8.265, 7.151, -14.155], [0.534, 2.126, -14.142], [1.02, 5.279, -14.159], [-4.644, 9.673, -14.138], [-3.822, 4.585, -12.905], [-1.157, 0.806, -12.887], [-6.543, 8.356, -12.55], [-3.25, 7.567, -12.527], [-9.986, 5.991, -12.49], [-6.52, 5.287, -12.471], [1.967, 3.442, -12.448], [-0.1, 7.142, -12.422], [-1.098, 3.858, -12.386], [-8.016, 10.248, -11.537], [-4.489, 9.648, -11.48], [-2.067, 1.733, -10.23], [-6.045, 6.939, -10.168], [-1.912, 6.97, -10.169], [-3.954, 5.431, -10.225], [-10.003, 7.395, -10.084], [0.202, 5.466, -10.088], [-8.152, 5.738, -9.784], [-0.025, 0.436, -9.722], [-1.993, 8.408, -8.114], [-6.044, 8.424, -8.103], [-2.041, 2.876, -8.024], [-9.987, 8.597, -7.959], [-4.054, 4.244, -8.061], [-7.981, 9.99, -8.023], [0.019, 4.254, -7.986], [-8.05, 4.145, -7.969], [-8.028, 5.676, -6.021], [-6.021, 7.095, -6.021], [-4.014, 5.676, -6.021], [-2.007, 7.095, -6.021], [-12.041, 5.676, -6.021], [-10.034, 7.095, -6.021], [0.0, 5.676, -6.021], [-2.007, 1.419, -6.021], [-6.021, 8.514, -4.014], [-8.028, 4.257, -4.014], [-6.021, 2.838, -4.014], [-4.014, 4.257, -4.014], [-10.034, 8.514, -4.014], [-8.028, 9.934, -4.014], [-2.007, 2.838, -4.014], [0.0, 4.257, -4.014], [-8.028, 5.676, -2.007], [-6.021, 7.095, -2.007], [-4.014, 5.676, -2.007], [-2.007, 7.095, -2.007], [0.0, 0.0, -2.007], [-10.034, 7.095, -2.007], [0.0, 5.676, -2.007], [-2.007, 1.419, -2.007], [-6.021, 8.514, 0.0], [-8.028, 4.257, 0.0], [-6.021, 2.838, 0.0], [-4.014, 4.257, 0.0], [-10.034, 8.514, 0.0], [-8.028, 9.934, 0.0], [-2.007, 2.838, 0.0], [0.0, 4.257, 0.0], [-8.028, 5.676, 2.007], [-6.021, 7.095, 2.007], [-4.014, 5.676, 2.007], [-2.007, 7.095, 2.007], [-12.041, 5.676, 2.007], [-10.034, 7.095, 2.007], [0.0, 5.676, 2.007], [-2.007, 1.419, 2.007], [-6.021, 8.514, 4.014], [-8.028, 4.257, 4.014], [-6.021, 2.838, 4.014], [-4.014, 4.257, 4.014], [2.007, 2.838, 4.014], [-8.028, 9.934, 4.014], [-2.007, 2.838, 4.014], [0.0, 4.257, 4.014], [-8.028, 5.676, 6.021], [-6.021, 7.095, 6.021], [-4.014, 5.676, 6.021], [-2.007, 7.095, 6.021], [-12.041, 5.676, 6.021], [-10.034, 7.095, 6.021], [0.0, 5.676, 6.021], [-2.007, 1.419, 6.021], [-8.009, 9.933, 7.966], [-8.014, 4.293, 8.025], [-0.054, 4.187, 8.006], [-3.989, 4.19, 8.009], [-10.033, 8.523, 8.015], [-5.973, 8.527, 8.032], [-2.015, 8.501, 8.085], [-2.037, 2.706, 8.112], [-7.883, 11.482, 9.836], [-7.885, 5.881, 9.866], [-4.02, 5.793, 9.833], [-0.244, 5.73, 9.877], [-5.926, 7.276, 10.104], [-9.978, 7.263, 10.224], [-2.072, 1.296, 10.259], [-2.073, 7.26, 10.24], [2.084, 4.194, 11.146], [-7.382, 9.705, 11.469], [-0.53, 4.076, 11.775], [-4.159, 4.421, 11.873], [-7.622, 4.787, 12.018], [-2.184, 5.984, 12.835], [-2.779, 2.483, 12.851], [0.363, 1.824, 12.987], [-5.489, 6.558, 12.902], [-8.572, 7.29, 12.979], [-5.989, 3.332, 13.297], [-5.449, 9.756, 13.369], [0.756, 5.209, 13.598], [-8.261, 10.285, 13.652], [-4.147, 4.619, 14.559], [-1.089, 3.871, 14.617], [-3.757, 7.758, 14.59], [-7.356, 5.259, 14.659], [-0.606, 7.147, 14.627], [2.022, 3.267, 14.712], [2.519, 6.496, 14.694], [-6.881, 8.325, 14.751], [-10.449, 5.911, 14.808], [-2.427, 5.865, 16.226], [-5.517, 6.46, 16.279], [-2.871, 2.736, 16.28], [-5.99, 3.355, 16.29], [0.233, 2.082, 16.371], [-5.084, 9.629, 16.365], [-8.652, 7.104, 16.394], [0.674, 5.218, 16.432], [-8.219, 10.259, 16.491], [-6.872, 8.372, 18.004], [-7.319, 5.22, 17.96], [-3.759, 7.754, 17.942], [2.026, 3.33, 18.011], [-10.444, 5.855, 18.032], [-1.105, 3.972, 17.968], [2.468, 6.492, 17.983], [-4.206, 4.602, 17.909], [-0.654, 7.132, 17.926], [-8.658, 7.117, 19.635], [-5.092, 9.641, 19.612], [-5.539, 6.489, 19.577], [0.248, 2.072, 19.599], [-8.218, 10.271, 19.658], [-2.883, 2.71, 19.556], [0.688, 5.23, 19.61], [-5.995, 3.339, 19.56], [-2.432, 5.866, 19.526], [-6.88, 8.384, 21.235], [-7.322, 5.236, 21.233], [-3.764, 7.756, 21.194], [2.029, 3.341, 21.234], [-10.45, 5.863, 21.261], [-1.103, 3.965, 21.185], [2.463, 6.491, 21.203], [-4.215, 4.599, 21.173], [-0.649, 7.125, 21.176]]}, "structure_relaxed_in_r2scan": {"lattice_angstrom": [[4.014, 5.676, 0.0], [-12.041, 5.676, 0.0], [1.395, 1.242, 38.657]], "species": ["Sc", "Sc", "Sc", "Sc", "Sc", "Sc", "Sc", "Sc", "Sc", "Rh", "Rh", "Rh", "Rh", "Rh", "Rh", "Rh", "Rh", "Rh", "Al", "Al", "Sc", "Sc", "Sc", "Sc", "Sc", "Sc", "Sc", "As", "As", "As", "As", "As", "Al", "As", "Al", "Al", "Al", "Al", "Al", "Al", "Al", "As", "As", "As", "As", "Al", "As", "Al", "As", "Al", "As", "Al", "As", "Al", "As", "Al", "As", "Al", "As", "Al", "As", "Al", "As", "Al", "As", "Al", "As", "Al", "As", "Al", "As", "Al", "As", "Al", "As", "Al", "As", "Al", "As", "Al", "As", "Al", "As", "Al", "As", "Al", "As", "Al", "As", "Al", "As", "Al", "As", "Al", "As", "Al", "As", "Al", "As", "Al", "As", "As", "As", "As", "As", "Al", "Al", "Al", "Al", "Al", "Al", "Al", "Al", "As", "As", "As", "As", "Sc", "As", "As", "As", "As", "Sc", "Sc", "Sc", "Sc", "Sc", "Al", "Al", "Al", "Al", "Rh", "Rh", "Rh", "Rh", "Rh", "Rh", "Rh", "Rh", "Rh", "Sc", "Sc", "Sc", "Sc", "Sc", "Sc", "Sc", "Sc", "Sc", "Rh", "Rh", "Rh", "Rh", "Rh", "Rh", "Rh", "Rh", "Rh", "Sc", "Sc", "Sc", "Sc", "Sc", "Sc", "Sc", "Sc", "Sc", "Rh", "Rh", "Rh", "Rh", "Rh", "Rh", "Rh", "Rh", "Rh"], "cartesian_positions_angstrom": [[-3.824, 4.619, -15.891], [-1.154, 0.815, -15.851], [-3.367, 7.781, -15.838], [-0.264, 7.13, -15.844], [-0.72, 3.985, -15.806], [-6.495, 8.429, -15.783], [-6.92, 5.26, -15.793], [-9.637, 9.03, -15.755], [-10.042, 5.893, -15.76], [-5.081, 6.517, -14.235], [-2.533, 2.713, -14.223], [-2.0, 5.842, -14.183], [-7.866, 10.329, -14.183], [-5.551, 3.297, -14.184], [-8.256, 7.153, -14.157], [0.518, 2.13, -14.152], [1.025, 5.295, -14.186], [-4.623, 9.688, -14.135], [-3.811, 4.591, -12.917], [-1.17, 0.806, -12.914], [-6.551, 8.338, -12.528], [-3.238, 7.552, -12.531], [-9.975, 6.009, -12.506], [-6.492, 5.273, -12.461], [1.945, 3.47, -12.433], [-0.114, 7.142, -12.433], [-1.105, 3.857, -12.379], [-8.008, 10.252, -11.555], [-4.485, 9.635, -11.493], [-2.063, 1.706, -10.22], [-6.056, 6.918, -10.136], [-1.914, 6.964, -10.156], [-3.955, 5.426, -10.234], [-9.997, 7.39, -10.073], [0.197, 5.414, -10.098], [-8.167, 5.726, -9.793], [-0.018, 0.432, -9.744], [-1.981, 8.415, -8.127], [-6.048, 8.429, -8.108], [-2.052, 2.871, -8.039], [-9.997, 8.603, -7.961], [-4.052, 4.256, -8.052], [-7.982, 9.994, -8.021], [0.004, 4.246, -7.962], [-8.046, 4.146, -7.962], [-8.028, 5.676, -6.021], [-6.021, 7.095, -6.021], [-4.014, 5.676, -6.021], [-2.007, 7.095, -6.021], [-12.041, 5.676, -6.021], [-10.034, 7.095, -6.021], [0.0, 5.676, -6.021], [-2.007, 1.419, -6.021], [-6.021, 8.514, -4.014], [-8.028, 4.257, -4.014], [-6.021, 2.838, -4.014], [-4.014, 4.257, -4.014], [-10.034, 8.514, -4.014], [-8.028, 9.934, -4.014], [-2.007, 2.838, -4.014], [0.0, 4.257, -4.014], [-8.028, 5.676, -2.007], [-6.021, 7.095, -2.007], [-4.014, 5.676, -2.007], [-2.007, 7.095, -2.007], [0.0, 0.0, -2.007], [-10.034, 7.095, -2.007], [0.0, 5.676, -2.007], [-2.007, 1.419, -2.007], [-6.021, 8.514, 0.0], [-8.028, 4.257, 0.0], [-6.021, 2.838, 0.0], [-4.014, 4.257, 0.0], [-10.034, 8.514, 0.0], [-8.028, 9.934, 0.0], [-2.007, 2.838, 0.0], [0.0, 4.257, 0.0], [-8.028, 5.676, 2.007], [-6.021, 7.095, 2.007], [-4.014, 5.676, 2.007], [-2.007, 7.095, 2.007], [-12.041, 5.676, 2.007], [-10.034, 7.095, 2.007], [0.0, 5.676, 2.007], [-2.007, 1.419, 2.007], [-6.021, 8.514, 4.014], [-8.028, 4.257, 4.014], [-6.021, 2.838, 4.014], [-4.014, 4.257, 4.014], [2.007, 2.838, 4.014], [-8.028, 9.934, 4.014], [-2.007, 2.838, 4.014], [0.0, 4.257, 4.014], [-8.028, 5.676, 6.021], [-6.021, 7.095, 6.021], [-4.014, 5.676, 6.021], [-2.007, 7.095, 6.021], [-12.041, 5.676, 6.021], [-10.034, 7.095, 6.021], [0.0, 5.676, 6.021], [-2.007, 1.419, 6.021], [-8.004, 9.943, 7.956], [-8.01, 4.303, 8.025], [-0.042, 4.185, 7.989], [-3.988, 4.177, 7.997], [-10.024, 8.53, 8.026], [-5.968, 8.542, 8.03], [-2.021, 8.5, 8.085], [-2.031, 2.702, 8.119], [-7.882, 11.476, 9.847], [-7.877, 5.884, 9.898], [-4.013, 5.768, 9.838], [-0.234, 5.715, 9.878], [-5.903, 7.253, 10.058], [-9.972, 7.276, 10.204], [-2.074, 1.29, 10.235], [-2.072, 7.23, 10.19], [2.1, 4.194, 11.209], [-7.373, 9.704, 11.462], [-0.524, 4.081, 11.766], [-4.169, 4.424, 11.902], [-7.625, 4.793, 12.046], [-2.18, 5.997, 12.84], [-2.8, 2.473, 12.863], [0.348, 1.824, 12.997], [-5.494, 6.572, 12.935], [-8.595, 7.273, 13.01], [-5.997, 3.35, 13.343], [-5.488, 9.78, 13.348], [0.747, 5.199, 13.6], [-8.266, 10.299, 13.635], [-4.144, 4.615, 14.589], [-1.087, 3.875, 14.631], [-3.741, 7.752, 14.609], [-7.363, 5.259, 14.695], [-0.61, 7.146, 14.651], [2.034, 3.277, 14.707], [2.494, 6.49, 14.705], [-6.868, 8.331, 14.748], [-10.446, 5.919, 14.799], [-2.42, 5.874, 16.24], [-5.522, 6.465, 16.294], [-2.872, 2.729, 16.302], [-5.991, 3.352, 16.31], [0.238, 2.085, 16.385], [-5.085, 9.628, 16.365], [-8.657, 7.115, 16.413], [0.679, 5.222, 16.44], [-8.22, 10.261, 16.488], [-6.867, 8.376, 18.006], [-7.324, 5.229, 17.97], [-3.757, 7.758, 17.94], [2.03, 3.331, 18.016], [-10.446, 5.859, 18.034], [-1.104, 3.968, 17.97], [2.472, 6.492, 17.988], [-4.207, 4.602, 17.911], [-0.65, 7.131, 17.932], [-8.657, 7.125, 19.646], [-5.096, 9.645, 19.621], [-5.536, 6.495, 19.584], [0.25, 2.066, 19.61], [-8.22, 10.269, 19.666], [-2.888, 2.702, 19.567], [0.689, 5.226, 19.622], [-5.997, 3.338, 19.567], [-2.432, 5.869, 19.529], [-6.875, 8.385, 21.246], [-7.318, 5.235, 21.246], [-3.757, 7.756, 21.196], [2.029, 3.334, 21.24], [-10.444, 5.86, 21.272], [-1.105, 3.962, 21.19], [2.46, 6.489, 21.216], [-4.211, 4.597, 21.178], [-0.65, 7.121, 21.182]]}}, {"contact_face": "(111)", "contact_strains_percent": [2.1, 0.0], "area_angstrom2": 91.1, "formula": "Al48As52Rh30Sc36", "electron_barrier_eV": 0.56, "hole_barrier_eV": 1.43, "interface_energy_J_per_m2": 0.58, "k_mesh": [4, 2, 1], "largest_force_eV_per_angstrom": 0.041, "relaxation_settled": true, "thickest_mixed_layer_angstrom": 2.0, "contact_atoms": 66, "contact_atoms_over_3.6_angstrom_from_the_semiconductors": 35, "structure_from_the_learned_potential": {"lattice_angstrom": [[-8.028, 0.0, 0.0], [-4.014, -11.353, 0.0], [-0.08, 3.387, 37.544]], "species": ["Rh", "Rh", "Rh", "Rh", "Rh", "Sc", "Sc", "Sc", "Sc", "Sc", "Rh", "Rh", "Rh", "Rh", "Rh", "Al", "Sc", "Sc", "Sc", "Sc", "As", "As", "As", "Sc", "Al", "As", "Sc", "As", "As", "As", "As", "Al", "Al", "Al", "Al", "Al", "Al", "Al", "Al", "As", "As", "As", "As", "Al", "As", "Al", "As", "Al", "As", "Al", "As", "Al", "As", "Al", "As", "Al", "As", "Al", "As", "Al", "As", "Al", "As", "Al", "As", "Al", "As", "Al", "As", "Al", "As", "Al", "As", "Al", "As", "Al", "As", "Al", "As", "Al", "As", "Al", "As", "Al", "As", "Al", "As", "Al", "As", "Al", "As", "Al", "As", "Al", "As", "Al", "As", "Al", "As", "As", "As", "As", "As", "Al", "Al", "Al", "Al", "Al", "Al", "Al", "Al", "As", "As", "As", "As", "Al", "Al", "As", "Sc", "As", "As", "Sc", "Sc", "Sc", "Sc", "As", "Rh", "Rh", "Rh", "Rh", "Rh", "Sc", "Sc", "Sc", "Sc", "Sc", "Rh", "Rh", "Rh", "Rh", "Rh", "Sc", "Sc", "Sc", "Sc", "Sc", "Rh", "Rh", "Rh", "Rh", "Rh", "Sc", "Sc", "Sc", "Sc", "Sc", "Rh", "Rh", "Rh", "Rh", "Rh", "Sc", "Sc", "Sc", "Sc", "Sc"], "cartesian_positions_angstrom": [[-5.998, -3.955, -16.335], [-1.99, -1.633, -16.164], [-9.983, -6.228, -16.095], [-10.015, -10.728, -16.019], [-5.987, -8.47, -16.003], [-3.348, -3.909, -15.384], [-7.344, -10.689, -15.208], [-7.352, -1.63, -15.164], [-7.244, -6.312, -15.066], [-3.319, -8.474, -14.999], [-8.648, -3.854, -14.441], [-4.728, -1.773, -14.434], [-4.736, -10.694, -14.312], [-4.607, -5.978, -14.338], [-8.713, -8.566, -14.17], [-6.066, -3.953, -13.965], [-2.09, -1.662, -13.535], [-9.912, -5.848, -13.461], [-9.839, -10.983, -13.196], [-5.931, -8.829, -12.853], [-8.04, -0.751, -12.27], [-7.824, -6.977, -12.201], [-4.028, -6.982, -12.107], [-4.118, -3.897, -12.04], [-9.924, -8.338, -11.979], [-4.149, -1.326, -11.94], [-7.904, -3.392, -11.909], [-6.047, -9.755, -10.18], [-1.984, -4.278, -10.156], [-6.016, -4.309, -10.05], [-10.029, -9.857, -10.035], [-0.079, 0.171, -10.01], [-8.017, -5.846, -10.001], [-3.957, 0.119, -9.996], [-4.004, -5.836, -9.914], [-6.045, -8.581, -8.06], [-1.998, -2.847, -8.065], [-6.009, -2.837, -8.038], [-10.02, -8.521, -7.991], [-8.021, -1.407, -8.099], [-4.002, -1.412, -8.064], [-8.022, -7.143, -7.972], [-4.025, -7.179, -7.942], [-8.028, -5.676, -6.021], [-10.034, -9.934, -6.021], [-4.014, -5.676, -6.021], [-6.021, -9.934, -6.021], [-4.014, 0.0, -6.021], [-6.021, -4.257, -6.021], [0.0, 0.0, -6.021], [-2.007, -4.257, -6.021], [-6.021, -2.838, -4.014], [-8.028, -7.095, -4.014], [-2.007, -2.838, -4.014], [-4.014, -7.095, -4.014], [-6.021, -8.514, -4.014], [-4.014, -1.419, -4.014], [-10.034, -8.514, -4.014], [-8.028, -1.419, -4.014], [-4.014, 0.0, -2.007], [-6.021, -4.257, -2.007], [0.0, 0.0, -2.007], [-2.007, -4.257, -2.007], [-4.014, -5.676, -2.007], [-6.021, -9.934, -2.007], [-8.028, -5.676, -2.007], [-10.034, -9.934, -2.007], [-6.021, -8.514, 0.0], [-4.014, -1.419, 0.0], [-10.034, -8.514, 0.0], [-8.028, -1.419, 0.0], [-2.007, -2.838, 0.0], [-4.014, -7.095, 0.0], [-6.021, -2.838, 0.0], [-8.028, -7.095, 0.0], [-4.014, -5.676, 2.007], [-6.021, -9.934, 2.007], [-8.028, -5.676, 2.007], [-10.034, -9.934, 2.007], [0.0, 0.0, 2.007], [-2.007, -4.257, 2.007], [-4.014, 0.0, 2.007], [-6.021, -4.257, 2.007], [-2.007, -2.838, 4.014], [-4.014, -7.095, 4.014], [-6.021, -2.838, 4.014], [-8.028, -7.095, 4.014], [-10.034, -8.514, 4.014], [-8.028, -1.419, 4.014], [-6.021, -8.514, 4.014], [-4.014, -1.419, 4.014], [0.0, 0.0, 6.021], [-2.007, -4.257, 6.021], [-4.014, 0.0, 6.021], [-6.021, -4.257, 6.021], [-8.028, -5.676, 6.021], [-10.034, -9.934, 6.021], [-4.014, -5.676, 6.021], [-6.021, -9.934, 6.021], [-8.068, -1.478, 7.959], [-8.041, -7.122, 8.007], [-4.001, -7.095, 8.04], [-3.993, -1.418, 8.076], [-6.023, -8.476, 7.964], [-6.012, -2.817, 8.0], [-10.042, -8.543, 8.071], [-2.017, -2.945, 8.109], [-8.036, -0.031, 9.867], [-3.92, -5.561, 9.962], [-7.961, -5.85, 10.091], [-4.04, 0.02, 10.079], [-6.027, -4.259, 9.994], [-6.113, -9.778, 10.037], [-1.865, -4.288, 10.198], [-10.073, -9.843, 10.253], [-6.84, -7.806, 11.794], [-6.121, -2.663, 11.855], [-3.908, -1.502, 12.018], [-4.187, -9.456, 12.02], [-8.174, -1.221, 12.032], [-4.274, -6.715, 12.077], [-1.994, -3.245, 12.764], [-5.928, -0.036, 13.077], [-6.37, -5.248, 13.074], [-9.859, -7.358, 13.133], [-6.305, -9.643, 13.595], [-7.426, -2.912, 13.981], [-3.383, -5.168, 14.065], [-7.453, -7.421, 14.224], [-3.414, -0.371, 14.212], [-11.299, -9.554, 14.326], [-0.741, -0.559, 14.765], [-4.735, -2.831, 14.748], [-4.732, -7.381, 14.905], [-8.807, -5.083, 15.068], [-8.724, -9.584, 15.183], [-2.079, -2.828, 15.767], [-6.102, -5.107, 15.815], [-6.092, -0.586, 15.822], [-10.092, -7.331, 15.926], [-6.04, -9.653, 16.047], [-11.444, -9.652, 16.921], [-7.388, -7.321, 16.936], [-3.45, -5.081, 16.783], [-7.408, -2.814, 16.739], [-3.387, -0.632, 16.82], [-4.739, -7.346, 17.737], [-8.76, -5.078, 17.773], [-4.747, -2.863, 17.654], [-0.733, -0.587, 17.685], [-8.742, -9.623, 17.794], [-6.071, -0.602, 18.567], [-6.064, -9.64, 18.718], [-10.113, -7.316, 18.693], [-6.077, -5.065, 18.676], [-2.051, -2.86, 18.62], [-11.43, -9.621, 19.608], [-7.412, -7.318, 19.634], [-3.398, -5.092, 19.638], [-7.407, -2.849, 19.592], [-3.406, -0.586, 19.515], [-4.726, -2.878, 20.483], [-0.69, -0.602, 20.427], [-8.787, -9.593, 20.449], [-4.723, -7.308, 20.53], [-8.764, -5.07, 20.567]]}, "structure_relaxed_in_r2scan": {"lattice_angstrom": [[-8.028, 0.0, 0.0], [-4.014, -11.353, 0.0], [-0.105, 3.376, 37.539]], "species": ["Rh", "Rh", "Rh", "Rh", "Rh", "Sc", "Sc", "Sc", "Sc", "Sc", "Rh", "Rh", "Rh", "Rh", "Rh", "Al", "Sc", "Sc", "Sc", "Sc", "As", "As", "As", "Sc", "Al", "As", "Sc", "As", "As", "As", "As", "Al", "Al", "Al", "Al", "Al", "Al", "Al", "Al", "As", "As", "As", "As", "Al", "As", "Al", "As", "Al", "As", "Al", "As", "Al", "As", "Al", "As", "Al", "As", "Al", "As", "Al", "As", "Al", "As", "Al", "As", "Al", "As", "Al", "As", "Al", "As", "Al", "As", "Al", "As", "Al", "As", "Al", "As", "Al", "As", "Al", "As", "Al", "As", "Al", "As", "Al", "As", "Al", "As", "Al", "As", "Al", "As", "Al", "As", "Al", "As", "As", "As", "As", "As", "Al", "Al", "Al", "Al", "Al", "Al", "Al", "Al", "As", "As", "As", "As", "Al", "Al", "As", "Sc", "As", "As", "Sc", "Sc", "Sc", "Sc", "As", "Rh", "Rh", "Rh", "Rh", "Rh", "Sc", "Sc", "Sc", "Sc", "Sc", "Rh", "Rh", "Rh", "Rh", "Rh", "Sc", "Sc", "Sc", "Sc", "Sc", "Rh", "Rh", "Rh", "Rh", "Rh", "Sc", "Sc", "Sc", "Sc", "Sc", "Rh", "Rh", "Rh", "Rh", "Rh", "Sc", "Sc", "Sc", "Sc", "Sc"], "cartesian_positions_angstrom": [[-5.997, -3.945, -16.316], [-1.984, -1.642, -16.165], [-9.978, -6.228, -16.106], [-9.994, -10.741, -16.004], [-5.981, -8.48, -16.001], [-3.344, -3.922, -15.376], [-7.33, -10.7, -15.202], [-7.354, -1.636, -15.13], [-7.242, -6.305, -15.046], [-3.314, -8.488, -15.004], [-8.644, -3.86, -14.45], [-4.728, -1.838, -14.375], [-4.747, -10.673, -14.28], [-4.622, -5.942, -14.316], [-8.715, -8.617, -14.13], [-6.098, -3.96, -13.954], [-2.092, -1.663, -13.528], [-9.913, -5.863, -13.46], [-9.835, -10.972, -13.178], [-5.964, -8.845, -12.857], [-8.038, -0.753, -12.257], [-7.839, -6.974, -12.186], [-4.036, -6.996, -12.101], [-4.124, -3.91, -12.076], [-9.94, -8.338, -11.964], [-4.158, -1.358, -11.904], [-7.926, -3.388, -11.93], [-6.046, -9.743, -10.161], [-1.998, -4.285, -10.136], [-6.036, -4.309, -10.049], [-10.027, -9.86, -10.026], [-0.082, 0.179, -10.017], [-8.037, -5.832, -10.006], [-3.947, 0.125, -10.015], [-4.022, -5.811, -9.917], [-6.042, -8.562, -8.059], [-1.998, -2.846, -8.079], [-6.017, -2.836, -8.06], [-10.017, -8.509, -8.0], [-8.024, -1.396, -8.087], [-4.005, -1.407, -8.06], [-8.021, -7.129, -7.97], [-4.024, -7.166, -7.946], [-8.028, -5.676, -6.021], [-10.034, -9.934, -6.021], [-4.014, -5.676, -6.021], [-6.021, -9.934, -6.021], [-4.014, 0.0, -6.021], [-6.021, -4.257, -6.021], [0.0, 0.0, -6.021], [-2.007, -4.257, -6.021], [-6.021, -2.838, -4.014], [-8.028, -7.095, -4.014], [-2.007, -2.838, -4.014], [-4.014, -7.095, -4.014], [-6.021, -8.514, -4.014], [-4.014, -1.419, -4.014], [-10.034, -8.514, -4.014], [-8.028, -1.419, -4.014], [-4.014, 0.0, -2.007], [-6.021, -4.257, -2.007], [0.0, 0.0, -2.007], [-2.007, -4.257, -2.007], [-4.014, -5.676, -2.007], [-6.021, -9.934, -2.007], [-8.028, -5.676, -2.007], [-10.034, -9.934, -2.007], [-6.021, -8.514, 0.0], [-4.014, -1.419, 0.0], [-10.034, -8.514, 0.0], [-8.028, -1.419, 0.0], [-2.007, -2.838, 0.0], [-4.014, -7.095, 0.0], [-6.021, -2.838, 0.0], [-8.028, -7.095, 0.0], [-4.014, -5.676, 2.007], [-6.021, -9.934, 2.007], [-8.028, -5.676, 2.007], [-10.034, -9.934, 2.007], [0.0, 0.0, 2.007], [-2.007, -4.257, 2.007], [-4.014, 0.0, 2.007], [-6.021, -4.257, 2.007], [-2.007, -2.838, 4.014], [-4.014, -7.095, 4.014], [-6.021, -2.838, 4.014], [-8.028, -7.095, 4.014], [-10.034, -8.514, 4.014], [-8.028, -1.419, 4.014], [-6.021, -8.514, 4.014], [-4.014, -1.419, 4.014], [0.0, 0.0, 6.021], [-2.007, -4.257, 6.021], [-4.014, 0.0, 6.021], [-6.021, -4.257, 6.021], [-8.028, -5.676, 6.021], [-10.034, -9.934, 6.021], [-4.014, -5.676, 6.021], [-6.021, -9.934, 6.021], [-8.063, -1.454, 7.966], [-8.037, -7.121, 7.99], [-4.003, -7.081, 8.037], [-3.983, -1.404, 8.066], [-6.016, -8.48, 7.977], [-6.008, -2.788, 7.997], [-10.045, -8.538, 8.078], [-2.006, -2.934, 8.122], [-8.035, -0.009, 9.885], [-3.924, -5.538, 9.968], [-7.922, -5.845, 10.082], [-4.047, 0.03, 10.092], [-6.019, -4.235, 9.96], [-6.112, -9.776, 10.048], [-1.852, -4.295, 10.18], [-10.071, -9.828, 10.231], [-6.794, -7.792, 11.791], [-6.129, -2.675, 11.849], [-3.926, -1.52, 12.0], [-4.19, -9.436, 12.059], [-8.186, -1.234, 12.021], [-4.267, -6.69, 12.071], [-1.996, -3.247, 12.761], [-5.947, -0.075, 13.1], [-6.39, -5.26, 13.083], [-9.864, -7.36, 13.145], [-6.305, -9.63, 13.589], [-7.415, -2.94, 13.976], [-3.388, -5.147, 14.054], [-7.449, -7.432, 14.221], [-3.39, -0.367, 14.219], [-11.279, -9.558, 14.34], [-0.729, -0.542, 14.77], [-4.745, -2.84, 14.757], [-4.725, -7.391, 14.909], [-8.817, -5.092, 15.07], [-8.72, -9.597, 15.187], [-2.076, -2.836, 15.777], [-6.108, -5.104, 15.838], [-6.081, -0.578, 15.843], [-10.091, -7.345, 15.961], [-6.028, -9.675, 16.035], [-11.443, -9.651, 16.931], [-7.391, -7.32, 16.929], [-3.451, -5.084, 16.786], [-7.408, -2.813, 16.739], [-3.396, -0.643, 16.817], [-4.745, -7.357, 17.745], [-8.757, -5.08, 17.789], [-4.752, -2.868, 17.663], [-0.732, -0.586, 17.693], [-8.735, -9.625, 17.806], [-6.069, -0.608, 18.577], [-6.078, -9.649, 18.715], [-10.112, -7.314, 18.696], [-6.094, -5.074, 18.683], [-2.056, -2.871, 18.621], [-11.436, -9.635, 19.623], [-7.426, -7.332, 19.63], [-3.406, -5.109, 19.638], [-7.406, -2.853, 19.588], [-3.425, -0.591, 19.51], [-4.733, -2.899, 20.479], [-0.714, -0.621, 20.43], [-8.799, -9.593, 20.461], [-4.741, -7.324, 20.539], [-8.777, -5.072, 20.586]]}}, {"contact_face": "(110)", "contact_strains_percent": [2.1, 2.1], "area_angstrom2": 45.6, "formula": "Al25As26Rh16Sc17", "electron_barrier_eV": 0.62, "hole_barrier_eV": 1.37, "interface_energy_J_per_m2": 0.65, "rough_electron_barriers_at_the_semiconductors_upper_and_lower_faces_from_the_field_in_its_middle_eV": [0.46, 0.78], "k_mesh": [6, 4, 1], "largest_force_eV_per_angstrom": 0.105, "relaxation_settled": true, "thickest_mixed_layer_angstrom": 0.3, "contact_atoms": 33, "contact_atoms_over_3.6_angstrom_from_the_semiconductors": 14, "structure_from_the_learned_potential": {"lattice_angstrom": [[0.0, 5.676, 0.0], [-8.028, 0.0, 0.0], [0.926, -1.293, 37.731]], "species": ["Sc", "Rh", "Sc", "Sc", "Rh", "Rh", "Rh", "As", "Sc", "Rh", "Sc", "Sc", "Al", "As", "Al", "As", "As", "As", "Al", "Al", "Al", "Al", "As", "As", "Al", "As", "Al", "As", "Al", "As", "Al", "As", "Al", "As", "Al", "As", "Al", "As", "Al", "As", "Al", "As", "Al", "As", "Al", "As", "Al", "As", "Al", "As", "Al", "As", "As", "As", "Al", "Al", "Al", "Al", "As", "As", "As", "Sc", "Sc", "Rh", "Rh", "Al", "Rh", "Rh", "Rh", "Sc", "Sc", "Sc", "Sc", "Sc", "Sc", "Rh", "Rh", "Rh", "Sc", "Sc", "Sc", "Rh", "Rh", "Rh"], "cartesian_positions_angstrom": [[-7.187, 0.837, -16.642], [-7.185, 3.662, -16.578], [-1.908, 4.628, -16.516], [-4.521, 2.743, -16.518], [-1.863, 1.796, -16.48], [-4.542, 5.551, -16.468], [-5.91, 1.81, -14.51], [-0.666, 0.296, -14.402], [-0.457, 2.96, -14.316], [-3.182, 3.516, -14.298], [-5.957, 4.761, -14.173], [-3.344, 0.884, -14.111], [-5.951, 2.507, -12.178], [-4.179, 4.456, -12.089], [-2.144, 3.043, -12.006], [-7.898, 4.13, -11.935], [-2.011, 1.44, -10.108], [-6.001, 1.395, -9.996], [-8.017, 5.675, -10.05], [-3.998, 5.696, -9.967], [-1.991, 2.817, -8.032], [-6.032, 2.856, -8.013], [-0.014, 4.269, -8.038], [-3.996, 4.229, -8.023], [-4.014, 0.0, -6.021], [-6.021, 1.419, -6.021], [0.0, 0.0, -6.021], [-2.007, 1.419, -6.021], [-2.007, 2.838, -4.014], [-4.014, 4.257, -4.014], [-6.021, 2.838, -4.014], [0.0, 4.257, -4.014], [0.0, 0.0, -2.007], [-2.007, 1.419, -2.007], [-4.014, 0.0, -2.007], [-6.021, 1.419, -2.007], [-6.021, 2.838, 0.0], [0.0, 4.257, 0.0], [-2.007, 2.838, 0.0], [-4.014, 4.257, 0.0], [-4.014, 0.0, 2.007], [-6.021, 1.419, 2.007], [0.0, 0.0, 2.007], [-2.007, 1.419, 2.007], [-2.007, 2.838, 4.014], [-4.014, 4.257, 4.014], [-6.021, 2.838, 4.014], [0.0, 4.257, 4.014], [0.0, 0.0, 6.021], [-2.007, 1.419, 6.021], [-4.014, 0.0, 6.021], [-6.021, 1.419, 6.021], [-4.03, 4.204, 7.997], [-8.014, 4.269, 8.052], [-1.976, 2.868, 7.982], [-6.045, 2.789, 8.065], [-3.97, 5.708, 9.881], [-0.142, 5.698, 10.033], [-2.038, 1.597, 10.08], [-6.022, 1.448, 10.164], [-3.598, 4.658, 12.158], [-3.636, 1.835, 12.264], [-6.364, 5.21, 12.268], [-0.988, 0.425, 12.334], [-6.458, 2.42, 12.448], [-0.78, 3.346, 12.485], [-4.945, 0.507, 14.444], [-2.236, 2.336, 14.491], [-7.633, 4.286, 14.523], [-2.258, 5.197, 14.508], [-7.647, 1.42, 14.527], [-4.988, 3.353, 14.544], [-0.938, 3.321, 16.758], [-6.283, 5.238, 16.752], [-3.606, 1.415, 16.723], [-0.936, 0.46, 16.768], [-6.29, 2.407, 16.751], [-3.597, 4.254, 16.724], [-7.642, 1.442, 18.976], [-4.926, 3.312, 18.95], [-2.273, 5.218, 18.99], [-7.639, 4.271, 18.969], [-4.925, 0.479, 18.915], [-2.27, 2.372, 18.96]]}, "structure_relaxed_in_r2scan": {"lattice_angstrom": [[0.0, 5.676, 0.0], [-8.028, 0.0, 0.0], [0.946, -1.317, 37.75]], "species": ["Sc", "Rh", "Sc", "Sc", "Rh", "Rh", "Rh", "As", "Sc", "Rh", "Sc", "Sc", "Al", "As", "Al", "As", "As", "As", "Al", "Al", "Al", "Al", "As", "As", "Al", "As", "Al", "As", "Al", "As", "Al", "As", "Al", "As", "Al", "As", "Al", "As", "Al", "As", "Al", "As", "Al", "As", "Al", "As", "Al", "As", "Al", "As", "Al", "As", "As", "As", "Al", "Al", "Al", "Al", "As", "As", "As", "Sc", "Sc", "Rh", "Rh", "Al", "Rh", "Rh", "Rh", "Sc", "Sc", "Sc", "Sc", "Sc", "Sc", "Rh", "Rh", "Rh", "Sc", "Sc", "Sc", "Rh", "Rh", "Rh"], "cartesian_positions_angstrom": [[-7.185, 0.849, -16.625], [-7.192, 3.688, -16.576], [-1.914, 4.622, -16.54], [-4.532, 2.781, -16.515], [-1.86, 1.794, -16.468], [-4.558, 5.566, -16.481], [-5.838, 1.825, -14.485], [-0.739, 0.246, -14.43], [-0.426, 2.9, -14.302], [-3.136, 3.504, -14.28], [-6.008, 4.834, -14.132], [-3.343, 0.884, -14.117], [-5.952, 2.559, -12.163], [-4.17, 4.457, -12.109], [-2.132, 3.013, -12.002], [-7.9, 4.114, -11.915], [-2.006, 1.437, -10.087], [-5.991, 1.386, -10.005], [-8.011, 5.672, -10.055], [-3.99, 5.688, -9.984], [-1.995, 2.823, -8.04], [-6.031, 2.848, -8.036], [-0.01, 4.271, -8.028], [-3.999, 4.234, -8.017], [-4.014, 0.0, -6.021], [-6.021, 1.419, -6.021], [0.0, 0.0, -6.021], [-2.007, 1.419, -6.021], [-2.007, 2.838, -4.014], [-4.014, 4.257, -4.014], [-6.021, 2.838, -4.014], [0.0, 4.257, -4.014], [0.0, 0.0, -2.007], [-2.007, 1.419, -2.007], [-4.014, 0.0, -2.007], [-6.021, 1.419, -2.007], [-6.021, 2.838, 0.0], [0.0, 4.257, 0.0], [-2.007, 2.838, 0.0], [-4.014, 4.257, 0.0], [-4.014, 0.0, 2.007], [-6.021, 1.419, 2.007], [0.0, 0.0, 2.007], [-2.007, 1.419, 2.007], [-2.007, 2.838, 4.014], [-4.014, 4.257, 4.014], [-6.021, 2.838, 4.014], [0.0, 4.257, 4.014], [0.0, 0.0, 6.021], [-2.007, 1.419, 6.021], [-4.014, 0.0, 6.021], [-6.021, 1.419, 6.021], [-4.047, 4.211, 7.992], [-8.025, 4.266, 8.036], [-1.996, 2.872, 7.996], [-6.058, 2.786, 8.076], [-3.995, 5.72, 9.881], [-0.151, 5.68, 10.03], [-2.049, 1.576, 10.049], [-6.044, 1.436, 10.16], [-3.583, 4.734, 12.17], [-3.635, 1.894, 12.255], [-6.377, 5.172, 12.282], [-0.95, 0.403, 12.334], [-6.474, 2.455, 12.426], [-0.778, 3.38, 12.523], [-4.92, 0.518, 14.432], [-2.216, 2.338, 14.473], [-7.62, 4.292, 14.541], [-2.249, 5.208, 14.509], [-7.631, 1.43, 14.52], [-4.977, 3.363, 14.546], [-0.935, 3.317, 16.769], [-6.274, 5.235, 16.752], [-3.59, 1.408, 16.732], [-0.922, 0.458, 16.755], [-6.267, 2.39, 16.737], [-3.583, 4.251, 16.734], [-7.629, 1.424, 18.981], [-4.912, 3.308, 18.96], [-2.271, 5.214, 19.013], [-7.618, 4.257, 18.974], [-4.922, 0.479, 18.94], [-2.254, 2.352, 18.981]]}}, {"contact_face": "(100)", "contact_strains_percent": [2.1, -3.8], "area_angstrom2": 91.1, "formula": "Al51As55Rh36Sc41", "electron_barrier_eV": 0.85, "hole_barrier_eV": 1.14, "interface_energy_J_per_m2": 0.65, "rough_electron_barriers_at_the_semiconductors_upper_and_lower_faces_from_the_field_in_its_middle_eV": [0.62, 1.09], "k_mesh": [4, 4, 1], "largest_force_eV_per_angstrom": 0.059, "relaxation_settled": true, "thickest_mixed_layer_angstrom": 0.8, "contact_atoms": 77, "contact_atoms_over_3.6_angstrom_from_the_semiconductors": 43, "structure_from_the_learned_potential": {"lattice_angstrom": [[8.028, 5.676, 0.0], [-8.028, 5.676, 0.0], [2.623, 1.82, 40.627]], "species": ["Sc", "Sc", "Sc", "Sc", "Sc", "Sc", "Sc", "Sc", "Sc", "Rh", "Rh", "Rh", "Rh", "Rh", "Rh", "Rh", "Rh", "Rh", "Al", "Al", "Sc", "Sc", "Sc", "Sc", "Sc", "Sc", "Sc", "As", "As", "As", "As", "As", "As", "As", "As", "Al", "Al", "Al", "Al", "Al", "Al", "Al", "Al", "As", "As", "As", "As", "Al", "As", "Al", "As", "Al", "As", "Al", "As", "Al", "As", "Al", "As", "Al", "As", "Al", "As", "Al", "As", "Al", "As", "Al", "As", "Al", "As", "Al", "As", "Al", "As", "Al", "As", "Al", "As", "Al", "As", "Al", "As", "Al", "As", "Al", "As", "Al", "As", "Al", "As", "Al", "As", "Al", "As", "Al", "As", "Al", "As", "Al", "As", "Al", "As", "As", "As", "As", "As", "Al", "Al", "Al", "Al", "As", "Al", "Al", "As", "Al", "Al", "As", "As", "Al", "Al", "As", "As", "Al", "As", "Al", "As", "As", "As", "Sc", "Sc", "Sc", "Sc", "Sc", "Sc", "Sc", "As", "Al", "Rh", "Rh", "Rh", "Rh", "Rh", "Rh", "Rh", "Rh", "Rh", "Sc", "Sc", "Sc", "Sc", "Sc", "Sc", "Sc", "Sc", "Sc", "Rh", "Rh", "Rh", "Rh", "Rh", "Rh", "Rh", "Rh", "Rh", "Sc", "Sc", "Sc", "Sc", "Sc", "Sc", "Sc", "Sc", "Sc", "Rh", "Rh", "Rh", "Rh", "Rh", "Rh", "Rh", "Rh", "Rh"], "cartesian_positions_angstrom": [[4.241, 8.415, -16.424], [0.72, 3.376, -16.386], [-1.996, 5.279, -16.36], [1.568, 10.306, -16.345], [-2.856, 9.679, -16.33], [6.952, 6.517, -16.286], [2.472, 5.888, -16.257], [-0.227, 7.782, -16.244], [-4.671, 7.187, -16.242], [-1.562, 3.037, -14.796], [-4.281, 4.973, -14.741], [1.983, 8.07, -14.696], [-0.611, 10.02, -14.681], [4.73, 6.251, -14.653], [0.232, 5.577, -14.665], [-2.44, 7.443, -14.6], [-6.858, 6.85, -14.6], [2.962, 3.731, -14.6], [4.222, 8.375, -13.544], [0.752, 3.317, -13.531], [-2.794, 9.724, -13.203], [-2.106, 5.08, -13.218], [1.597, 10.166, -13.161], [-1.15, 1.146, -12.862], [2.451, 6.05, -12.853], [-4.744, 7.187, -12.726], [-0.389, 7.601, -12.697], [0.097, 4.965, -11.943], [-4.217, 4.447, -11.825], [-0.614, 10.063, -11.818], [3.254, 3.897, -11.625], [2.005, 7.283, -10.203], [6.003, 7.191, -10.181], [-1.999, 7.21, -10.166], [-6.048, 7.024, -10.124], [3.984, 5.731, -10.006], [-0.07, 11.408, -9.812], [-3.95, 5.768, -9.775], [0.035, 5.907, -9.693], [2.022, 2.779, -8.103], [-1.991, 2.795, -8.084], [-2.04, 8.504, -8.072], [2.038, 8.507, -8.076], [3.989, 4.258, -8.034], [0.02, 4.198, -7.983], [-0.008, 9.866, -7.956], [-3.976, 4.208, -7.943], [-4.014, 5.676, -6.021], [2.007, 7.095, -6.021], [0.0, 0.0, -6.021], [-2.007, 7.095, -6.021], [0.0, 5.676, -6.021], [-2.007, 1.419, -6.021], [4.014, 5.676, -6.021], [2.007, 1.419, -6.021], [-2.007, 8.514, -4.014], [-4.014, 4.257, -4.014], [2.007, 2.838, -4.014], [0.0, 9.934, -4.014], [2.007, 8.514, -4.014], [0.0, 4.257, -4.014], [-2.007, 2.838, -4.014], [4.014, 4.257, -4.014], [0.0, 0.0, -2.007], [-2.007, 7.095, -2.007], [4.014, 5.676, -2.007], [2.007, 1.419, -2.007], [-4.014, 5.676, -2.007], [2.007, 7.095, -2.007], [0.0, 5.676, -2.007], [-2.007, 1.419, -2.007], [2.007, 2.838, 0.0], [0.0, 9.934, 0.0], [-2.007, 2.838, 0.0], [4.014, 4.257, 0.0], [-2.007, 8.514, 0.0], [-4.014, 4.257, 0.0], [2.007, 8.514, 0.0], [0.0, 4.257, 0.0], [4.014, 5.676, 2.007], [2.007, 1.419, 2.007], [0.0, 5.676, 2.007], [-2.007, 1.419, 2.007], [0.0, 0.0, 2.007], [-2.007, 7.095, 2.007], [-4.014, 5.676, 2.007], [2.007, 7.095, 2.007], [-2.007, 2.838, 4.014], [4.014, 4.257, 4.014], [2.007, 8.514, 4.014], [0.0, 4.257, 4.014], [2.007, 2.838, 4.014], [0.0, 9.934, 4.014], [-2.007, 8.514, 4.014], [-4.014, 4.257, 4.014], [0.0, 5.676, 6.021], [-2.007, 1.419, 6.021], [-4.014, 5.676, 6.021], [2.007, 7.095, 6.021], [4.014, 5.676, 6.021], [2.007, 1.419, 6.021], [0.0, 0.0, 6.021], [-2.007, 7.095, 6.021], [0.002, 4.225, 8.017], [-4.017, 4.258, 8.051], [4.004, 4.27, 8.062], [0.004, 9.973, 8.078], [-1.998, 8.57, 7.942], [2.003, 8.524, 7.994], [2.006, 2.829, 8.031], [-2.021, 2.824, 8.047], [-1.952, 7.028, 9.825], [0.018, 5.598, 10.036], [-4.026, 5.725, 10.029], [2.006, 7.066, 9.984], [-0.036, 11.393, 10.113], [4.021, 5.626, 10.124], [-6.038, 7.1, 10.078], [5.963, 7.119, 10.132], [-1.884, 8.491, 11.698], [2.082, 8.748, 11.741], [0.024, 4.266, 12.073], [4.131, 4.13, 12.142], [1.981, 2.845, 12.11], [-4.041, 4.596, 12.191], [-2.15, 2.838, 12.179], [-0.005, 10.071, 12.255], [2.955, 7.225, 13.498], [-1.674, 6.82, 13.507], [-4.044, 6.56, 14.481], [-1.178, 4.353, 14.484], [-0.187, 0.488, 14.505], [3.228, 4.905, 14.598], [-1.932, 9.22, 14.629], [2.471, 9.632, 14.635], [0.626, 7.014, 14.735], [1.591, 2.587, 14.757], [5.164, 7.666, 14.815], [-1.665, 6.808, 16.189], [5.566, 5.546, 16.194], [-6.051, 6.123, 16.207], [-3.407, 4.234, 16.202], [2.897, 7.37, 16.208], [0.216, 9.326, 16.219], [1.023, 4.855, 16.244], [3.824, 2.946, 16.263], [-0.717, 2.372, 16.311], [-3.815, 6.438, 17.841], [-1.183, 4.594, 17.833], [5.099, 7.718, 17.86], [7.775, 5.807, 17.86], [3.328, 5.192, 17.857], [2.43, 9.585, 17.878], [1.532, 2.67, 17.861], [-2.018, 8.966, 17.878], [0.634, 7.077, 17.865], [0.198, 9.293, 19.496], [-6.054, 6.138, 19.468], [3.761, 2.981, 19.469], [2.87, 7.39, 19.47], [-3.384, 4.243, 19.488], [-1.599, 6.769, 19.468], [5.547, 5.509, 19.476], [-0.696, 2.354, 19.473], [1.082, 4.869, 19.46], [2.416, 9.606, 21.108], [-3.829, 6.453, 21.07], [-2.039, 8.98, 21.104], [5.102, 7.711, 21.102], [-1.149, 4.557, 21.048], [0.638, 7.078, 21.076], [7.778, 5.824, 21.08], [1.532, 2.668, 21.086], [3.317, 5.19, 21.061], [0.182, 9.295, 22.701], [-6.054, 6.139, 22.701], [3.766, 2.985, 22.689], [2.871, 7.4, 22.698], [-3.394, 4.238, 22.688], [-1.605, 6.783, 22.676], [5.556, 5.514, 22.702], [-0.695, 2.344, 22.695], [1.093, 4.876, 22.665]]}, "structure_relaxed_in_r2scan": {"lattice_angstrom": [[8.028, 5.676, 0.0], [-8.028, 5.676, 0.0], [2.632, 1.81, 40.679]], "species": ["Sc", "Sc", "Sc", "Sc", "Sc", "Sc", "Sc", "Sc", "Sc", "Rh", "Rh", "Rh", "Rh", "Rh", "Rh", "Rh", "Rh", "Rh", "Al", "Al", "Sc", "Sc", "Sc", "Sc", "Sc", "Sc", "Sc", "As", "As", "As", "As", "As", "As", "As", "As", "Al", "Al", "Al", "Al", "Al", "Al", "Al", "Al", "As", "As", "As", "As", "Al", "As", "Al", "As", "Al", "As", "Al", "As", "Al", "As", "Al", "As", "Al", "As", "Al", "As", "Al", "As", "Al", "As", "Al", "As", "Al", "As", "Al", "As", "Al", "As", "Al", "As", "Al", "As", "Al", "As", "Al", "As", "Al", "As", "Al", "As", "Al", "As", "Al", "As", "Al", "As", "Al", "As", "Al", "As", "Al", "As", "Al", "As", "Al", "As", "As", "As", "As", "As", "Al", "Al", "Al", "Al", "As", "Al", "Al", "As", "Al", "Al", "As", "As", "Al", "Al", "As", "As", "Al", "As", "Al", "As", "As", "As", "Sc", "Sc", "Sc", "Sc", "Sc", "Sc", "Sc", "As", "Al", "Rh", "Rh", "Rh", "Rh", "Rh", "Rh", "Rh", "Rh", "Rh", "Sc", "Sc", "Sc", "Sc", "Sc", "Sc", "Sc", "Sc", "Sc", "Rh", "Rh", "Rh", "Rh", "Rh", "Rh", "Rh", "Rh", "Rh", "Sc", "Sc", "Sc", "Sc", "Sc", "Sc", "Sc", "Sc", "Sc", "Rh", "Rh", "Rh", "Rh", "Rh", "Rh", "Rh", "Rh", "Rh"], "cartesian_positions_angstrom": [[4.226, 8.421, -16.444], [0.705, 3.384, -16.41], [-2.003, 5.283, -16.387], [1.567, 10.304, -16.388], [-2.867, 9.684, -16.372], [6.944, 6.53, -16.307], [2.458, 5.898, -16.278], [-0.247, 7.784, -16.25], [-4.679, 7.196, -16.249], [-1.575, 3.041, -14.813], [-4.281, 4.972, -14.772], [1.98, 8.068, -14.721], [-0.625, 10.045, -14.701], [4.715, 6.268, -14.7], [0.22, 5.577, -14.685], [-2.447, 7.441, -14.614], [-6.882, 6.862, -14.639], [2.944, 3.756, -14.622], [4.204, 8.386, -13.553], [0.725, 3.328, -13.55], [-2.819, 9.73, -13.234], [-2.122, 5.05, -13.202], [1.592, 10.144, -13.193], [-1.188, 1.158, -12.888], [2.449, 6.064, -12.846], [-4.777, 7.182, -12.725], [-0.427, 7.594, -12.717], [0.098, 4.987, -11.954], [-4.249, 4.441, -11.816], [-0.629, 10.06, -11.841], [3.259, 3.885, -11.602], [2.021, 7.276, -10.174], [6.007, 7.181, -10.175], [-1.976, 7.191, -10.122], [-6.021, 7.017, -10.087], [3.986, 5.732, -9.987], [-0.054, 11.412, -9.833], [-3.933, 5.759, -9.771], [0.061, 5.897, -9.693], [2.035, 2.786, -8.096], [-1.98, 2.795, -8.084], [-2.026, 8.51, -8.065], [2.047, 8.512, -8.066], [4.003, 4.261, -8.02], [0.032, 4.195, -7.975], [0.003, 9.872, -7.965], [-3.964, 4.202, -7.936], [-4.014, 5.676, -6.021], [2.007, 7.095, -6.021], [0.0, 0.0, -6.021], [-2.007, 7.095, -6.021], [0.0, 5.676, -6.021], [-2.007, 1.419, -6.021], [4.014, 5.676, -6.021], [2.007, 1.419, -6.021], [-2.007, 8.514, -4.014], [-4.014, 4.257, -4.014], [2.007, 2.838, -4.014], [0.0, 9.934, -4.014], [2.007, 8.514, -4.014], [0.0, 4.257, -4.014], [-2.007, 2.838, -4.014], [4.014, 4.257, -4.014], [0.0, 0.0, -2.007], [-2.007, 7.095, -2.007], [4.014, 5.676, -2.007], [2.007, 1.419, -2.007], [-4.014, 5.676, -2.007], [2.007, 7.095, -2.007], [0.0, 5.676, -2.007], [-2.007, 1.419, -2.007], [2.007, 2.838, 0.0], [0.0, 9.934, 0.0], [-2.007, 2.838, 0.0], [4.014, 4.257, 0.0], [-2.007, 8.514, 0.0], [-4.014, 4.257, 0.0], [2.007, 8.514, 0.0], [0.0, 4.257, 0.0], [4.014, 5.676, 2.007], [2.007, 1.419, 2.007], [0.0, 5.676, 2.007], [-2.007, 1.419, 2.007], [0.0, 0.0, 2.007], [-2.007, 7.095, 2.007], [-4.014, 5.676, 2.007], [2.007, 7.095, 2.007], [-2.007, 2.838, 4.014], [4.014, 4.257, 4.014], [2.007, 8.514, 4.014], [0.0, 4.257, 4.014], [2.007, 2.838, 4.014], [0.0, 9.934, 4.014], [-2.007, 8.514, 4.014], [-4.014, 4.257, 4.014], [0.0, 5.676, 6.021], [-2.007, 1.419, 6.021], [-4.014, 5.676, 6.021], [2.007, 7.095, 6.021], [4.014, 5.676, 6.021], [2.007, 1.419, 6.021], [0.0, 0.0, 6.021], [-2.007, 7.095, 6.021], [-0.004, 4.23, 8.005], [-4.022, 4.266, 8.045], [3.997, 4.275, 8.055], [0.002, 9.981, 8.075], [-2.003, 8.575, 7.95], [2.0, 8.527, 7.998], [1.999, 2.831, 8.041], [-2.026, 2.824, 8.058], [-1.979, 7.038, 9.826], [-0.005, 5.618, 10.018], [-4.054, 5.732, 10.028], [1.994, 7.07, 9.974], [-0.05, 11.392, 10.123], [4.016, 5.632, 10.124], [-6.062, 7.112, 10.087], [5.955, 7.126, 10.131], [-1.887, 8.468, 11.724], [2.078, 8.738, 11.742], [-0.017, 4.268, 12.022], [4.125, 4.118, 12.117], [1.961, 2.888, 12.094], [-4.066, 4.598, 12.171], [-2.17, 2.844, 12.182], [-0.011, 10.054, 12.245], [2.952, 7.205, 13.472], [-1.662, 6.782, 13.501], [-4.029, 6.528, 14.496], [-1.145, 4.314, 14.48], [-0.197, 0.482, 14.504], [3.234, 4.892, 14.59], [-1.922, 9.207, 14.629], [2.447, 9.623, 14.626], [0.638, 6.991, 14.744], [1.591, 2.6, 14.734], [5.161, 7.686, 14.805], [-1.667, 6.811, 16.175], [5.578, 5.555, 16.177], [-6.057, 6.12, 16.19], [-3.397, 4.24, 16.164], [2.913, 7.36, 16.195], [0.223, 9.312, 16.21], [1.06, 4.818, 16.248], [3.808, 2.933, 16.263], [-0.639, 2.35, 16.326], [-3.819, 6.435, 17.836], [-1.175, 4.586, 17.803], [5.112, 7.726, 17.847], [7.785, 5.804, 17.856], [3.339, 5.187, 17.849], [2.436, 9.588, 17.867], [1.557, 2.663, 17.887], [-2.017, 8.968, 17.872], [0.639, 7.069, 17.877], [0.206, 9.288, 19.493], [-6.051, 6.137, 19.487], [3.77, 2.975, 19.484], [2.876, 7.391, 19.46], [-3.38, 4.24, 19.475], [-1.597, 6.769, 19.452], [5.551, 5.514, 19.478], [-0.689, 2.356, 19.474], [1.086, 4.868, 19.461], [2.422, 9.597, 21.119], [-3.823, 6.447, 21.078], [-2.035, 8.978, 21.118], [5.102, 7.714, 21.114], [-1.147, 4.555, 21.051], [0.64, 7.077, 21.09], [7.78, 5.824, 21.086], [1.534, 2.668, 21.12], [3.316, 5.188, 21.07], [0.184, 9.291, 22.728], [-6.051, 6.128, 22.731], [3.778, 2.98, 22.72], [2.874, 7.396, 22.72], [-3.398, 4.231, 22.707], [-1.601, 6.776, 22.693], [5.557, 5.51, 22.727], [-0.696, 2.342, 22.712], [1.088, 4.874, 22.685]]}}], "notes_on_the_results": {"notes": ["in cells 2 and 4 the two interfaces together are rich in the semiconductor's anions, as the search could choose among a face's endings and add atoms; a real contact with fewer to draw on could have another barrier", "in 2 of its 4 cells the two crystals have mixed, so the interface isn't abrupt: the barrier there is that of the mixed layer found, and not of the contact's own crystal and face, and the interface energy includes the heat of that reaction, as far as this thin cell and short search let it go", "the search could add or remove atoms at the chemical potentials given, as if from a reservoir, and the interface energy includes what that gained; had the two crystals been their only source, with pure elements left over, the same cells would give 1.14 J/m², or less if those elements reacted in turn"]}, "run_times": ["structure search with the learned potential PET-MAD, 5 runs (84 to 183 atoms): 284 to 967 s each on 16 vCPUs (AMD EPYC, Intel Xeon).", "r²SCAN relaxation in our DFT code, 4 runs (84 to 183 atoms): 102 to 290 s each on 16 vCPUs (AMD EPYC, Intel Xeon).", "r²SCAN single point in our DFT code (176 atoms): 841 s on 16 vCPUs (AMD EPYC).", "r²SCAN single point in our DFT code, 2 runs (84 to 166 atoms): 93 to 248 s each on 16 vCPUs (AMD EPYC, Intel Xeon).", "r²SCAN single point in our DFT code (183 atoms): 491 s on 60 vCPUs (Intel Xeon)."]}